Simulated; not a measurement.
{"formula": "Ba8AgAu2N", "space_group": "Cmmm", "property": "electric field gradients and quadrupole couplings", "method": {"name": "r²SCAN", "program": "dft", "known_error": "These runs use's own PAW data, which differ from the ground state's."}, "notes": ["The gradients are for atoms at rest. Vzz is the tensor's principal value of largest size. A coupling is the size of eQVzz/h, for the isotope's tabulated quadrupole moment Q (Stone, IAEA, INDC(NDS)-0833, 2021). A site's number counts its element's sites in the structure's order.", "Spin–orbit coupling is left out, which can move the gradients at and beside Au. In our tests it moved some heavy elements' by next to nothing, and Bi's in Bi₂Se₃ by over half.", "At Ba1, Ba2, Ba3, Ag and N, a coarser mesh of k-points may change the gradient by up to a quarter, or by 0.04 × 10²¹ V/m² where it is small."], "structure": {"cell": {"a": 10.511, "b": 10.832, "c": 9.398}, "sites": [["Ba", "4i", 0, 0.3075, 0], ["Ba", "4j", 0, 0.2649, 0.5], ["Ba", "8o", 0.1874, 0, 0.2879], ["Ag", "2a", 0, 0, 0], ["Au", "4l", 0, 0.5, 0.2696], ["N", "2d", 0, 0, 0.5]], "relaxed_in": "r²SCAN", "starting_structure": "a calculated one from the Alexandria database"}, "values": {"sites": {"Ba1": {"Vzz_1e21_V_per_m2": 4.82, "asymmetry": 0.54, "isotope": "137Ba", "quadrupole_coupling_size_MHz": 27.5, "highest_NQR_line_MHz": 14.4}, "Ba2": {"Vzz_1e21_V_per_m2": -17.3, "asymmetry": 0.11, "isotope": "137Ba", "quadrupole_coupling_size_MHz": 98.8, "highest_NQR_line_MHz": 49.5}, "Ba3": {"Vzz_1e21_V_per_m2": -15.4, "asymmetry": 0.31, "isotope": "137Ba", "quadrupole_coupling_size_MHz": 87.8, "highest_NQR_line_MHz": 44.6}, "Ag": {"Vzz_1e21_V_per_m2": 3.01, "asymmetry": 0.42}, "Au": {"Vzz_1e21_V_per_m2": 2.58, "asymmetry": 0.11, "Vzz_axis": "along a (towards a neighbouring Ba)", "isotope": "197Au", "quadrupole_coupling_size_MHz": 34.1, "highest_NQR_line_MHz": 17.1}, "N": {"Vzz_1e21_V_per_m2": 0.6, "asymmetry": 0.78, "isotope": "14N", "quadrupole_coupling_size_MHz": 0.298, "highest_NQR_line_MHz": 0.281}}}, "ground_state": {"method": "r²SCAN", "program": "dft", "energy_above_hull_meV_per_atom": 59, "magnetic_order": "none"}, "notes_on_the_results": {"notes": ["By Löwdin's projections in the DFT code, Au's d orbitals hold 9.70 electrons, and dxy + dx²−y² − (dxz + dyz)/2 − dz² is 0.00, with z along the axis of Vzz. These counts move charge from anions to cations, so they compare only between sites with like neighbours, and to about 0.03 electron. A positive imbalance makes Vzz more positive, but uneven p orbitals, which aren't counted, often outweigh it.", "The gradient at Au is less sure than the known error says. Those of linear gold(I) were 11 to 38% too small, and those of square-planar gold(III) up to 1.9 mm/s off, most of all where the measured one is near zero.", "The remaining notes are on the crystal's structure and ground state.", "The crystal's relaxation began in space group P2/m with 12 atoms in the primitive cell, and ended within 0.03 Å of the higher symmetry of space group Cmmm."]}, "run_times": {"this_property": ["r²SCAN single point with electric field gradients (12 atoms, 360 k-points): 5.2 min on 4 vCPUs (Intel Xeon).", "r²SCAN single point with electric field gradients on a coarser k-mesh as a check (12 atoms, 200 k-points): 72 s on 4 vCPUs (Intel Xeon).", "r²SCAN single point (12 atoms, 180 k-points): 24 s on 16 vCPUs (AMD EPYC).", "Together these used 32 vCPU-minutes."]}}